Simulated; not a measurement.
{"subject": "Segregation of Re to the coincidence interface of Rh(111) with Ti-terminated TiN(111)", "series": ["Guests at the coincidence interface of Rh(111) with Ti-terminated TiN(111), in which the guest changes", "Re at the interfaces of Rh (fcc), in which the other material or the faces that meet changes"], "method": "Plane-wave PAW r²SCAN, at a cutoff of 510 eV, with no spin–orbit coupling, zero-point energy or entropy. The periodic cell has 187 sites and one guest for every 1.00 nm² of the interface, 10.7 Å from its images. Its size is fixed, and its second interface, whose atoms are held, is 13.2 Å away across the Rh. The learned potential PET-MAD proposed forms at the interface from 27 starts. r²SCAN relaxed 7 of those forms, mostly the likeliest to be lowest. The perfect crystal, in a cell of 108 sites, was searched likewise. The starts had the guest both on sites and in holes, and an atom that it replaces goes to the perfect crystal. A guest beside a vacancy wasn't tried, and a large one may lie lower there. Nor was it tried on the sites of the TiN or inside that, where it may lie lower. Relaxations ran to 0.015 eV/Å, looser than the program's default, on 4 k-points with a Gaussian smearing of 0.25 eV. Each energy is a single point on 25 k-points, at a smearing of 0.15 eV, with a search for lower electronic states, extrapolated to no smearing. In those the program solves a few k-points and interpolates to the rest, which isn't its default, and the search's trials take a coarser mesh. The other cells' meshes are about as dense. The other methods are such single points on r²SCAN's lowest structures, scaled to their own volume of Rh: PBEsol (480 eV, lengths × 0.9943) and RPBE (480 eV, lengths × 1.0142). Neighbours are an element's atoms up to 1.25 times as far as its nearest. A segregation energy is a form's energy less that of the guest's lowest form in the perfect crystal, so a negative one means that the interface binds it. Whether the guest would dissolve or precipitate isn't tested.", "known_errors": "In our tests on 6 cases at interfaces, twice the area moved the lowest segregation energy by 0.04 eV on average (8% of the mean size, and at most 0.11 eV), and the change in the work of separation by 0.07 eV on average (8% of the mean size, and at most 0.18 eV). Harder searches on other potentials found a form over 0.05 eV lower, in the bulk or at the interface, in none of 20 random cases, and on the faces in 4 of 20. None of those tests had a compound wire or SiO2. ", "lab_check": "Too few measurements could be compared to pass or fail our segregation energies at interfaces. Against the only one, a loosely measured enthalpy at Al's interface with Al₂O₃, r²SCAN bound the guest too weakly, by 57% of the measured size.", "clean_interface": {"method": "r²SCAN", "surface_cells_of_wire_and_partner": [16, 13], "angle_between_their_shortest_lattice_vectors_deg": 13.9, "wire_strain_percent": 0, "partner_principal_strains_percent": [-0.4, -0.4], "wire_thickness_A": 13.2, "partner_thickness_A": 9.4, "wire_atoms_in_a_full_layer": 16, "wire_atoms_added_at_the_interface": 0, "wires_outer_layers": [{"atoms": 16, "spacing_from_the_partners_first_layer_A": 2.15}], "pairs_across_the_interface": {"Rh-N": {"shortest_A": 3.32}, "Rh-Ti": {"shortest_A": 2.34, "within_3.62_A": {"pairs_per_nm2": 54.0, "mean_A": 2.91}}}, "work_of_separation_J_m2": 5.56, "work_of_parting_one_layer_within_the_wire_J_m2": 3.4, "found_by": "learned potentials' searches over translations and the number of the wire's atoms, with the lowest forms relaxed in r²SCAN. The orientation and termination were chosen, and the interface was kept sharp."}, "in_the_perfect_crystal": [{"form": "in place of Rh", "r²SCAN": {"site_without_the_guest": {"neighbours": "12 Rh at a mean 2.69 Å", "Voronoi_volume_A3": 13.7}, "guest_to_neighbours_A": {"Rh": [2.66, 2.66, 2.66, 2.66, 2.66, 2.66, 2.66, 2.66, 2.66, 2.66, 2.66, 2.66]}, "guest_Voronoi_volume_A3": 13.4, "largest_move_of_the_host_A": 0.02, "guest_Bader_charge_e": 0.66}}], "at_the_interface": [{"form": "in place of Rh, 3.3 Å from the plane", "such_places_per_nm2": 3.0, "r²SCAN": {"site_without_the_guest": {"neighbours": "12 Rh at a mean 2.71 Å", "Voronoi_volume_A3": 14.0}, "guest_to_neighbours_A": {"Rh": [2.63, 2.64, 2.65, 2.65, 2.65, 2.66, 2.67, 2.67, 2.7, 2.71, 2.75, 2.77]}, "guest_Voronoi_volume_A3": 13.6, "largest_move_of_the_host_A": 0.04, "guest_Bader_charge_e": 0.62, "segregation_energy_eV": 0.24}}, {"form": "in place of Rh, 3.3 Å from the plane", "such_places_per_nm2": 3.0, "r²SCAN": {"site_without_the_guest": {"neighbours": "12 Rh at a mean 2.70 Å", "Voronoi_volume_A3": 13.9}, "guest_to_neighbours_A": {"Rh": [2.62, 2.64, 2.64, 2.64, 2.64, 2.64, 2.65, 2.67, 2.68, 2.73, 2.77, 2.79]}, "guest_Voronoi_volume_A3": 13.5, "largest_move_of_the_host_A": 0.04, "guest_Bader_charge_e": 0.63, "segregation_energy_eV": 0.24}}, {"form": "in place of Rh, 3.3 Å from the plane", "such_places_per_nm2": 3.0, "r²SCAN": {"site_without_the_guest": {"neighbours": "12 Rh at a mean 2.71 Å", "Voronoi_volume_A3": 14.0}, "guest_to_neighbours_A": {"Rh": [2.63, 2.64, 2.65, 2.65, 2.66, 2.66, 2.67, 2.7, 2.7, 2.72, 2.75, 2.76]}, "guest_Voronoi_volume_A3": 13.6, "largest_move_of_the_host_A": 0.04, "guest_Bader_charge_e": 0.61, "segregation_energy_eV": 0.25}}, {"form": "in place of Rh, 3.4 Å from the plane (the tightest site)", "such_places_per_nm2": 1.0, "r²SCAN": {"site_without_the_guest": {"neighbours": "12 Rh at a mean 2.68 Å", "Voronoi_volume_A3": 13.7}, "guest_to_neighbours_A": {"Rh": [2.62, 2.62, 2.63, 2.66, 2.66, 2.66, 2.68, 2.68, 2.68, 2.69, 2.69, 2.69]}, "guest_Voronoi_volume_A3": 13.3, "largest_move_of_the_host_A": 0.03, "guest_Bader_charge_e": 0.62, "segregation_energy_eV": 0.25}}, {"form": "in place of Rh, 3.4 Å from the plane", "such_places_per_nm2": 3.0, "r²SCAN": {"site_without_the_guest": {"neighbours": "12 Rh at a mean 2.70 Å", "Voronoi_volume_A3": 13.9}, "guest_to_neighbours_A": {"Rh": [2.61, 2.63, 2.64, 2.64, 2.66, 2.66, 2.66, 2.67, 2.69, 2.7, 2.74, 2.79]}, "guest_Voronoi_volume_A3": 13.5, "largest_move_of_the_host_A": 0.04, "guest_Bader_charge_e": 0.62, "segregation_energy_eV": 0.27}}, {"form": "in place of Rh, 3.3 Å from the plane", "such_places_per_nm2": 3.0, "r²SCAN": {"site_without_the_guest": {"neighbours": "12 Rh at a mean 2.70 Å", "Voronoi_volume_A3": 13.9}, "guest_to_neighbours_A": {"Rh": [2.6, 2.64, 2.65, 2.65, 2.65, 2.66, 2.66, 2.69, 2.69, 2.7, 2.73, 2.74]}, "guest_Voronoi_volume_A3": 13.5, "largest_move_of_the_host_A": 0.04, "guest_Bader_charge_e": 0.62, "segregation_energy_eV": 0.28}}, {"form": "in place of Rh, 1.1 Å from the plane (the roomiest site)", "such_places_per_nm2": 3.0, "r²SCAN": {"site_without_the_guest": {"neighbours": "2 Ti at a mean 2.62 Å, 9 Rh at a mean 2.71 Å and 2 N at a mean 3.71 Å", "Voronoi_volume_A3": 14.2}, "guest_to_neighbours_A": {"Rh": [2.57, 2.59, 2.59, 2.61, 2.63, 2.67, 2.67, 2.71, 2.78], "Ti": [2.65, 2.95, 3.29]}, "guest_Voronoi_volume_A3": 13.9, "largest_move_of_the_host_A": 0.06, "guest_Bader_charge_e": 0.09, "segregation_energy_eV": 0.89}}], "lowest_form": {"segregation_energy_eV": {"r²SCAN": 0.24, "PBEsol": 0.18, "RPBE": 0.2}, "agreement": "The methods agree on the sign. In r²SCAN, PBEsol and RPBE the guest prefers the bulk. They span 0.06 eV, or 25% of the largest."}, "structure": {"about": "The lowest form at the interface, relaxed in r²SCAN, in Å, from the guest outwards. The interface is normal to z.", "cell": [[10.749, 0.0, 0.0], [-5.375, 9.309, 0.0], [5.375, -3.103, 22.64]], "atoms": "Re 0.00 0.00 0.00; Rh 1.31 2.29 0.00; Rh 1.31 0.76 -2.16; Rh 1.35 -2.28 -0.01; Rh -1.34 -2.29 0.02; Rh -0.02 -1.53 -2.17; Rh -1.37 2.28 -0.02; Rh 2.67 0.01 0.00; Rh -1.36 0.75 -2.17; Rh -2.70 0.00 0.02; Rh -0.08 1.51 2.25; Rh 1.40 -0.78 2.24; Rh -1.39 -0.76 2.28; Rh 0.04 -3.01 2.27; Rh -0.02 3.10 -2.20; Rh 2.69 -1.55 -2.20; Rh -2.72 -1.55 -2.19; Rh 2.67 1.56 2.31; Rh -2.81 1.56 2.27; Ti 0.14 -0.83 4.39; Rh -1.43 3.83 2.14; Rh -0.02 4.61 -0.02; Rh -0.04 -4.62 -0.02; Rh 3.98 2.34 0.00; Rh 1.27 3.82 2.27; Rh 2.66 3.10 -2.19; Rh 4.01 0.79 -2.19; Rh 1.31 -3.86 -2.21; Rh 1.33 -0.76 -4.38; Rh -0.02 1.55 -4.38; Rh -1.37 -3.86 -2.19; Rh -1.37 -0.77 -4.38; Rh 4.05 -2.32 -0.02; Rh -4.05 0.78 -2.19; Rh -2.72 3.09 -2.21; Rh 2.75 -3.12 2.15; Rh -2.67 -3.08 2.31; Rh -4.09 2.35 -0.02; Rh -4.05 -0.81 2.30; Rh 4.08 -0.79 2.27; Ti -1.84 1.30 4.40; Ti 1.05 2.04 4.41; Rh 2.65 4.64 0.01; Rh 5.35 0.02 0.01; Ti 3.05 -0.10 4.41; Rh -0.02 -3.09 -4.39; Rh 2.67 1.56 -4.41; Rh -2.71 4.66 -0.06; Rh -2.73 1.55 -4.39; Ti -2.72 -1.56 4.42; N -0.20 0.83 5.59; Ti 2.16 -2.96 4.40; Ti -0.67 -3.74 4.40; Rh 2.67 -3.09 -4.37; Rh -1.36 3.87 -4.37; Rh 4.01 -0.77 -4.38; Rh 1.33 3.87 -4.38; Rh 5.37 -1.54 -2.19; Rh 4.02 -3.88 -2.20; Rh -2.70 -3.10 -4.38; N 1.82 -1.31 5.58; Rh -4.05 -0.78 -4.38; N -1.07 -2.05 5.57; Rh -4.07 3.97 2.14; Rh -5.43 1.63 2.26; N -3.10 0.12 5.57; N 2.66 1.55 5.62; Ti 3.90 2.70 4.41; Ti -4.77 0.56 4.39; Rh -0.04 0.00 -6.58; Rh -5.41 3.12 -2.19; Rh 5.41 -3.19 2.25; N -2.26 2.99 5.54; N 0.61 3.71 5.59; Ti -3.94 3.37 4.40; Ti 1.43 0.35 6.79; Ti -1.46 -0.37 6.79; N 1.00 -4.22 5.54; Rh 1.34 -2.29 -6.55; Rh -1.40 2.31 -6.56; Rh -1.36 -2.30 -6.57; Rh 6.71 -2.34 0.02; Rh 1.31 2.31 -6.59; Ti 5.12 -2.23 4.40; Rh 2.68 0.00 -6.59; Rh -2.73 -0.01 -6.58; Rh -4.06 3.88 -4.37; Rh -5.41 1.55 -4.38; Ti -0.63 2.51 6.77; Ti 0.59 -2.52 6.78; N 4.72 -0.58 5.60; N 3.87 -3.44 5.54; Rh 5.37 -3.11 -4.38; Ti 3.48 -1.78 6.77; Ti 2.24 3.22 6.79; Ti -3.53 1.78 6.78; Ti -2.31 -3.23 6.80; N -5.19 2.24 5.59; Rh 0.00 4.62 -6.55; Ti 4.39 -5.08 4.40; Rh 6.70 -3.88 -2.18; Rh 4.05 -2.35 -6.56; Rh -4.03 -2.34 -6.57; Rh -4.09 2.32 -6.56; N 0.19 -0.85 8.04; Ti 4.32 1.08 6.79; Rh -6.76 3.95 2.27; N -1.87 1.31 8.03; N 1.01 2.02 8.05; Rh -2.71 4.66 -6.51; Rh -5.39 -0.02 -6.59; N 3.08 -0.12 8.05; N -2.71 -1.55 8.03; Ti 2.66 -4.66 6.75; Ti -0.23 -5.38 6.78; N 2.25 -2.99 8.02; N -0.65 -3.71 8.03; Rh -6.74 3.88 -4.39; Rh 0.03 -1.50 -8.85; Rh -1.45 0.78 -8.85; Rh 1.35 0.76 -8.88; N 6.78 -2.73 5.57; Ti -0.23 0.82 9.29; Rh -0.08 3.01 -8.83; N 3.90 2.74 8.05; Ti 6.38 -1.06 6.79; Rh 2.77 -1.55 -8.83; Rh -2.71 -1.55 -8.87; Ti 7.24 -4.39 4.40; Ti -1.06 -2.04 9.27; Ti 1.84 -1.32 9.29; N -3.95 3.46 8.02; Ti 5.55 -3.93 6.78; Rh -2.80 3.13 -8.72; Rh -5.40 4.70 -6.56; Rh -6.75 2.35 -6.60; Ti -3.11 0.12 9.27; N 5.14 -2.26 8.03; Rh -4.13 0.79 -8.85; Ti 2.66 1.55 9.32; Ti -2.29 2.98 9.28; N 5.98 0.60 8.04; Ti 1.01 -4.19 9.28; Rh -1.35 5.34 -8.72; Ti 4.74 -0.59 9.29; N 4.32 -5.13 8.02; Rh -5.37 -1.63 -8.85; N -1.45 -0.38 10.49; N 1.45 0.33 10.52; Ti 3.90 -3.46 9.28; N 0.61 -2.53 10.47; N -0.66 2.49 10.48; Rh -5.45 3.19 -8.83; Ti -5.19 2.28 9.29; Ti -0.19 0.82 -10.97; Rh -3.99 5.49 -8.72; Rh -6.74 0.81 -8.88; N -3.52 1.81 10.47; N 3.51 -1.80 10.48; Ti 1.79 -1.31 -10.97; N 2.21 3.21 10.52; Ti -1.09 -2.05 -10.98; Ti -3.09 0.09 -10.98; Rh -8.07 4.67 -6.59; Ti 2.66 1.55 -10.99; N 4.33 1.11 10.52; N 8.85 -4.92 5.60; Ti -2.21 2.95 -10.97; Ti 0.62 3.74 -10.97; N 7.20 -4.42 8.04; N 2.66 -4.66 10.45; N -0.23 -5.35 10.48; Ti 6.79 -2.74 9.27; Ti -3.95 -2.71 -10.98; N 6.39 -1.05 10.49; Ti -5.17 2.23 -10.97; Rh -6.69 5.50 -8.85; Ti 5.96 -5.61 9.29; Rh -8.12 3.08 -8.88; N 5.53 -3.94 10.47; Ti -6.03 -0.56 -10.97; Ti -1.48 5.94 -10.97; Ti -4.44 5.07 -10.97; Ti 8.85 -4.89 9.29; N 8.43 -3.23 10.49; Ti -7.29 4.39 -10.97; Rh -9.41 5.36 -8.85"}, "run_times": ["relaxations with the learned potential PET-MAD, which propose the guest's sites, 2 runs (108 to 187 atoms): 155 to 206 s each on 16 vCPUs (AMD EPYC, Intel Xeon).", "r²SCAN relaxation, 4 runs (108 to 109 atoms): 135 to 429 s each on 8 vCPUs (AMD EPYC, AMD EPYC 9755, Intel Xeon 6975P-C, Intel Xeon Platinum 8488C).", "r²SCAN single point, with a search for lower electronic states, in the DFT code, 2 runs (108 to 187 atoms): 35 to 129 s each on one H200.", "r²SCAN single point, with a search for lower electronic states, in the DFT code, 2 runs (108 to 187 atoms): 40 to 166 s each on one H100.", "PBEsol stresses of the perfect crystal, for its lattice, in the DFT code (1 atoms): 6 s on 16 vCPUs (AMD EPYC).", "PBEsol single point, with a search for lower electronic states, in the DFT code, 3 runs (108 to 187 atoms): 25 to 43 s each on one H100.", "RPBE stresses of the perfect crystal, for its lattice, in the DFT code (1 atoms): 5 s on 16 vCPUs (AMD EPYC).", "RPBE single point, with a search for lower electronic states, in the DFT code, 2 runs (108 to 187 atoms): 42 to 56 s each on one H100.", "RPBE single point, with a search for lower electronic states, in the DFT code, 2 runs (108 to 187 atoms): 24 to 74 s each on one H200.", "r²SCAN relaxation (187 atoms): 13 s on one H200.", "r²SCAN relaxation, 8 runs (187 atoms): 217 to 626 s each on 16 vCPUs (AMD EPYC, Intel Xeon Platinum 8259CL).", "r²SCAN single point, with a search for lower electronic states, in the DFT code, 6 runs (187 atoms): 1,300 to 2,482 s each on 16 vCPUs (AMD EPYC, Intel Xeon).", "r²SCAN single point, with a search for lower electronic states, in the DFT code, in which at least one calculation stopped for want of memory: 145 s on 16 vCPUs (Intel Xeon).", "PBEsol single point, with a search for lower electronic states, in the DFT code (187 atoms): 68 s on one H200."]}